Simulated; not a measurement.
{"formula": "FrCuGaF6", "space_group": "Imma", "property": "magnetic ordering temperature, exchange couplings and magnons", "method": {"name": "r²SCAN fit to collinear orders' energies, with a classical Monte Carlo", "program": "The DFT code and UppASD 6.0.2", "known_error": "Our tests had too few crystals with such spins to give its error."}, "notes": ["These values belong to the calculated collinear order, which may well not be the real one, and another order would have others.", "The couplings are from the energies of collinear orders, with the relaxed crystal held. 14 runs were made, in cells of up to 36 atoms. The k-meshes have 18 to 45 points.", "The Curie–Weiss temperature is much rougher than an ordering temperature, and can have the wrong sign where couplings compete.", "With the same couplings, quantum spins S would have mean-field and Curie–Weiss temperatures (S + 1)/S times as large as these classical ones.", "The values leave out spin–orbit coupling.", "The remaining notes are on the crystal's structure and ground state.", "Nearly all the compounds of Fr from which the hull is built are copies of like elements' compounds, so a missing competing phase is likelier than usual.", "r²SCAN can choose the wrong magnetic order, or give one to a crystal that really has none."], "caution": "Some of these results are doubtful; see the notes after them.", "structure": {"cell": {"a": 7.093, "b": 7.413, "c": 10.506}, "sites": [["Fr", "4e", 0, 0.25, 0.6231], ["Cu", "4c", 0.25, 0.25, 0.25], ["Ga", "4a", 0, 0, 0], ["F", "4e", 0, 0.25, 0.3125], ["F", "4e", 0, 0.25, 0.9439], ["F", "16j", 0.1885, 0.047, 0.12]], "relaxed_in": "r²SCAN", "starting_structure": "a guess, made by putting other elements into another crystal's structure, with its cell estimated from like compounds, by learned potentials and a fit to DFT's volumes"}, "values": {"neel_temperature_K": null}, "ground_state": {"method": "r²SCAN", "program": "dft", "energy_above_hull_meV_per_atom": 0, "magnetic_order": "antiferromagnetic"}, "notes_on_the_results": {"notes": ["This fit gave KCuF₃ five times its measured temperature, so with spins on Cu none of the figures below is given as a value.", "They are fitted to E = −Σ J e·e over pairs of unit vectors, so a positive J favours parallel spins. There are 6 couplings, out to 7.4 Å, which take in those of longer bonds. Of the couplings, 3 are too small to tell from none, and taken as none. The fit misses the energies by 0.01 meV per spin, where those energies span 33 meV per spin. The spins are Cu 1.0 μB, by the orders' net moments.", "The chief couplings in meV, each with the first atom's number of such neighbours and how their spins lie: Cu–Cu −16.4 (2 at 3.55 Å, opposed), +0.05 (4 at 6.43 Å, opposed), +0.04 (2 at 7.09 Å, parallel).", "All of one atom's couplings add up to: Cu +32.6 meV. In such a sum each counts as positive where it favours this order. In the model, parallel spins lie 33 meV per spin above this order, with the structure held.", "Cooled in UppASD, the model ends in another collinear order, 0.21 meV per spin below this order. That gain is 1.3% of the cooled state's energy. In that state the Cu–Cu pairs at 6.43 Å that are opposed in this order have a mean cosine of +1.00.", "In a classical Monte Carlo (UppASD) the cooled state orders at 15 K, against 128 K in mean field. That state isn't the collinear order that was calculated. Its couplings of over a twentieth of the strongest join the spins only into chains. The Monte Carlo's figure then rests on what little holds the order together, and on the shape of the sample that was simulated, so it isn't given as a value. Whether and where the real crystal orders would also depend on quantum fluctuations and on the anisotropy, which is left out. The Curie–Weiss temperature is −126 K for these classical spins.", "The remaining notes are on the crystal's structure and ground state.", "Without a U, the gap in r²SCAN of a compound with moments on an open d shell can be several times too narrow."]}, "run_times": {"this_property": ["r²SCAN single point, 2 runs (18 atoms, 45 k-points, spin-polarised): 45 to 92 s each on 4 vCPUs (Intel Xeon).", "r²SCAN single point, 12 runs (36 atoms, spin-polarised): from 33 s to 1.7 min (both of those: 18 k-points) on 16 vCPUs (Intel Xeon), summing to 11 min.", "UppASD, classical Heisenberg Monte Carlo temperature scan with the model's ground state (2 spins and 8 couplings per cell, supercells of some thousands of spins): 21 s on 16 vCPUs (AMD EPYC).", "Together these used 3.1 vCPU-hours."]}}